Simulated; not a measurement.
{"formula": "BaW6O18", "space_group": "P6mm", "property": "relaxed structure and formation energy", "method": {"name": "r²SCAN+U (U = 3 eV on W)", "program": "dft", "known_error": "On oxides and halides with a U in our tests, it missed measured formation enthalpies by 0.03 eV per atom and volumes by 1% on average. Its competing phases and elements may have used any of our builds. Put on one zero, their energies agreed within 0.13 meV per atom in nine of ten, but about one magnetic run in fifty ended in another state."}, "notes": ["A learned potential took the relaxation's first steps, and DFT finished it. No distortion of lower symmetry was looked for, except any that an order of spins or orbitals brings, so the crystal may be unstable against one.", "The values with spin–orbit coupling rest on a further run, with no atom moved and the spins started along c. All the others leave it out.", "The hull is built from a list of measured and predicted phases of these elements, in the same method. Most of those were relaxed by a learned potential and then loosely by DFT, which in a few left the potential's cell as it was.", "The energies of the metals with a U, and of O₂, F₂ and Cl₂, each have a shift that is fitted to measured formation enthalpies.", "The states at the Fermi level are averaged over about 0.1 eV.", "A label such as W1 counts that element's sites, in the structure's order.", "The formation energy is relative to bcc Ba, W's fitted energy and O₂'s fitted energy.", "The relaxed crystal is itself among the listed phases, one from the Materials Project.", "The formation energy isn't corrected for spin–orbit coupling.", "r²SCAN+U can choose the wrong magnetic order, or give one to a crystal that really has none."], "caution": "Some of these results are doubtful; see the notes after them.", "values": {"formation_energy_eV_per_atom": -2.317, "energy_above_hull_meV_per_atom": 18, "band_gap_eV": 0.0, "states_at_fermi_level_per_eV_per_atom": 0.11, "unenhanced_sommerfeld_coefficient_mJ_per_K2_per_mol_of_atoms": 0.26, "density_g_per_cm3": 7.06, "volume_Å3_per_atom": 14.39, "magnetic_order": "ferromagnetic", "kind_of_order_is_decided_in_this_method": false, "net_moment_μB_per_formula_unit": 0.57, "band_gap_with_spin_orbit_eV": 0.0, "dimensions_of_bonding": 3, "is_polar": true, "nearest_neighbours_Å": {"W–O": 1.88, "Ba–O": 2.92}, "neighbours": {"Ba": "6 O at 2.92 Å", "W1 and W2": "6 O at 1.88 to 1.92 Å [WO₆ octahedron]", "O1 and O2": "2 W at 1.88 to 1.91 Å (180° apart)", "O3": "2 W at 1.92 Å (148° apart) and 1 Ba at 2.92 Å", "O4": "2 W at 1.91 Å (151° apart)"}, "shortest_distances_of_other_pairs_Å": {"W–W": 3.7, "Ba–W": 3.89}, "lowest_mixture_of_other_formulas": [{"formula": "W17O47", "space_group": "P2/m", "share_of_atoms": 0.64, "formation_energy_eV_per_atom": -2.182, "structure_is_from": "the Materials Project"}, {"formula": "BaWO4", "space_group": "I4_1/a", "share_of_atoms": 0.24, "formation_energy_eV_per_atom": -2.812, "structure_is_from": "the Materials Project"}, {"formula": "WO3", "space_group": "Pbcn", "share_of_atoms": 0.12, "formation_energy_eV_per_atom": -2.2, "structure_is_from": "the Materials Project"}], "energy_above_that_mixture_meV_per_atom": 18}, "structure": {"cell": {"a": 7.391, "c": 7.604}, "sites": [["Ba", "1a", 0, 0, 0.0181], ["W", "3c", 0.5, 0, 0.1784], ["W", "3c", 0.5, 0, 0.6771], ["O", "3c", 0.5, 0, 0.4253], ["O", "3c", 0.5, 0, 0.9281], ["O", "6e", 0.2086, 0.7914, 0.1731], ["O", "6e", 0.2121, 0.7879, 0.6793]], "relaxed_in": "r²SCAN+U (U = 3 eV on W)", "before_relaxation": {"source": "a calculated one from the Materials Project", "space_group": "P6mm", "cell": {"a": 7.402, "c": 7.625}, "sites": [["Ba", "1a", 0, 0, 0], ["W", "3c", 0.5, 0, 0.1785], ["W", "3c", 0.5, 0, 0.677], ["O", "3c", 0.5, 0, 0.4257], ["O", "3c", 0.5, 0, 0.928], ["O", "6e", 0.209, 0.791, 0.1731], ["O", "6e", 0.2118, 0.7882, 0.6795]]}}, "notes_on_the_results": {"notes": ["Through its 6 O, Ba shares edges with 6 W. Through its 6 O, W1 shares edges with 2 Ba, and corners with 6 W (W–O–W 148 to 180°). Through its 6 O, W2 shares corners with 6 W (W–O–W 151 to 180°).", "Another structure of this formula, one from the Materials Project in space group C2/m, lies 17 meV per atom below the crystal. That structure has a formation energy of −2.334 eV per atom and 13.5 Å³ per atom, and is listed with 50 atoms in its primitive cell. On its own mesh of k-points, that structure's gap is zero in r²SCAN+U.", "The magnetic order is undecided, since the lowest states are too close to rank with confidence.", "Occupations of the d shells' natural orbitals, out of 1 for each spin, with U = 3 eV on W: W1, majority 0.43, 0.42, 0.38, 0.37, 0.28 and minority 0.38, 0.37 × 2, 0.36, 0.27; W2, majority 0.42, 0.41, 0.38, 0.37, 0.30 and minority 0.37 × 2, 0.36, 0.35, 0.30.", "Its Fermi level lies about 1.2 eV above a gap of about 1.1 eV, with 2 electrons between them for every 25 atoms.", "Its states at the Fermi level have no value with spin–orbit coupling, since the ground state and the further runs with it and without it don't all have the same net moment, which may or may not be the coupling's doing.", "The crystal comes out as a metal with its U, which suits insulators: a U favours moments, and an order of charges or orbitals that would open a gap can be missed."]}, "run_times": {"relaxation_and_ground_state": ["The learned potential PET-MAD, first guess at the structure, which DFT may not use (25 atoms): 19 s on 4 vCPUs (AMD EPYC).", "r²SCAN+U single point, 5 runs (25 atoms): from 16 s (4×4×4 k-mesh, light settings) to 32 s (4×4×4 k-mesh, spin-polarised, light settings) on 4 vCPUs (Intel Xeon), summing to 2.2 min.", "r²SCAN+U single point, 7 runs: from 16 s (25 atoms, 4×4×4 k-mesh, spin-polarised, light settings) to 2.8 min (50 atoms, 32 k-points, spin-polarised, light settings) on 16 vCPUs, summing to 5.5 min.", "r²SCAN+U search for the lowest filling of the orbitals (25 atoms, 2×2×2 k-mesh, spin-polarised, light settings): 36 s on 4 vCPUs (Intel Xeon).", "r²SCAN+U relaxation, 2 runs (25 atoms, 5×5×5 k-mesh, spin-polarised, 5 steps): 19 to 28 s each on 16 vCPUs (AMD EPYC).", "r²SCAN+U single point with band energies (25 atoms, 7×7×7 k-mesh, bands at 80 k-points, spin-polarised): 46 s on 16 vCPUs (AMD EPYC).", "r²SCAN+U single point with density of states (25 atoms, 4×4×4 k-mesh, 8×8×8 k-mesh for the density of states, spin-polarised): 18 s on 16 vCPUs (AMD EPYC).", "r²SCAN+U+SOC single point with density of states (25 atoms, 4×4×4 k-mesh, 8×8×8 k-mesh for the density of states): 69 s on 16 vCPUs (AMD EPYC).", "Together these used 2.5 vCPU-hours."]}}